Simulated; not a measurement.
{"formula": "AgGa3As2Se2", "space_group": "P-4m2", "property": "electronic permittivity and Born charges", "method": {"name": "HSE06 perturbation theory, with the ions held, on the structure from r²SCAN", "program": "dft", "known_error": "In our tests of HSE06 on 19 crystals without moments, the electronic permittivity was typically 2% from the measured one, and at worst 35% too low."}, "notes": ["The structure's stability wasn't tested in HSE06.", "The remaining notes are on the crystal's structure and ground state.", "r²SCAN puts Cu's and Ag's filled d levels too high, so such a compound's gap is typically 0.6 to 1.1 eV too narrow, and can close."], "caution": "Some of these results are doubtful; see the notes after them.", "values": {"electronic_permittivity": null, "refractive_index": null, "principal_refractive_indices": null, "birefringence": null, "reflectance_below_the_gap": null, "electronic_polarisability_Å3_per_formula_unit": null, "electronic_permittivity_tensor": null, "born_charges_e": null}, "structure": {"cell": {"a": 3.992, "c": 11.979}, "sites": [["Ag", "1a", 0, 0, 0], ["Ga", "1d", 0, 0, 0.5], ["Ga", "2f", 0.5, 0.5, 0.2637], ["As", "2g", 0, 0.5, 0.3815], ["Se", "2g", 0, 0.5, 0.855]], "relaxed_in": "r²SCAN", "starting_structure": "a calculated one, made by putting other elements into a structure from the Materials Project or the Crystallography Open Database and relaxing it with the learned potential PET-OMat"}, "ground_state": {"method": "r²SCAN", "program": "dft", "energy_above_hull_meV_per_atom": 16, "magnetic_order": "none"}, "notes_on_the_results": {"notes": ["The numbers that follow are only as calculated, and are too unsure to count as results. The response to a field didn't converge with the k-points of our usual mesh, and no finer one was run.", "Electronic permittivity ε∞, with the ions held: 8.33 in the plane of a and b and 7.96 along c, with a mean of 8.21. Well below the gap and above the vibrations, the mean gives a refractive index of 2.865, and the birefringence is 0.065, with the lower index for a field along c.", "Born charges in e, as means over directions: Ag +1.35 (principal values +1.14, +1.14 and +1.79), Ga1 +1.93 (principal values +1.67, +2.05 and +2.05), Ga2 +2.43 (principal values +2.05, +2.53 and +2.70), As −1.95 (principal values −2.25, −1.88 and −1.72), Se −2.12 (principal values −2.82, −2.06 and −1.48).", "Where the gap without exact exchange is narrow or closed, as it is here, HSE06's electronic permittivity can be far off."]}, "run_times": {"this_property": ["HSE06 single point (8 atoms, 50 k-points): 20 s on 16 vCPUs (AMD EPYC).", "HSE06 DFPT permittivity and Born charges with their ground state (8 atoms, 50 k-points): 6.1 min on 16 vCPUs (AMD EPYC).", "Together these used 1.7 vCPU-hours."]}}